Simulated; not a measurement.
{"formula": "Rb2MoF6", "space_group": "P-3m1", "property": "electric field gradients and quadrupole couplings", "method": {"name": "r²SCAN+U (U = 2.7 eV on Mo)", "program": "dft", "known_error": "In our tests on 74 crystals, none a known magnet or with a U, 83 quadrupole couplings lay typically 10% from the measured ones, but small ones can be far off, and in four salts with nearly degenerate d orbitals Fe's Mössbauer splittings were mostly 1.6 to 3 times too large."}, "notes": ["The gradients are for atoms at rest. Vzz is the tensor's principal value of largest size. A coupling is the size of eQVzz/h, for the isotope's tabulated quadrupole moment Q (Stone, IAEA, INDC(NDS)-0833, 2021).", "The gradients are those of the magnetic state, whose order, uneven filling of the orbitals or slight distortion can give a site a gradient or an asymmetry that the structure's symmetry forbids. Where it makes a site's atoms differ, the largest is given. An NQR line leaves out the hyperfine field of that order, which would split it.", "The remaining notes are on the crystal's structure and ground state.", "The gap in r²SCAN+U may be too narrow, but a U on Mo or W can also open a gap in a crystal that is really a metal.", "r²SCAN+U can choose the wrong magnetic order, or give one to a crystal that really has none."], "caution": "The crystal's structure or ground state is in some doubt; see the notes after the results.", "values": {"sites": {"Rb": {"Vzz_1e21_V_per_m2": -0.178, "asymmetry": 0.0, "Vzz_axis": "along c", "isotope": "87Rb", "quadrupole_coupling_size_MHz": 0.573, "highest_NQR_line_MHz": 0.287}, "Mo": {"Vzz_1e21_V_per_m2": 20.0, "asymmetry": 0.0, "isotope": "95Mo", "quadrupole_coupling_size_MHz": 10.6, "highest_NQR_line_MHz": 3.19}, "F": {"Vzz_1e21_V_per_m2": 7.48, "asymmetry": 0.36}}}, "structure": {"cell": {"a": 5.993, "c": 4.808}, "sites": [["Rb", "2d", "1/3", "2/3", 0.2972], ["Mo", "1a", 0, 0, 0], ["F", "6i", 0.1569, 0.8431, 0.7704]], "relaxed_in": "r²SCAN+U (U = 2.7 eV on Mo)", "starting_structure": "a calculated one, made by putting other elements into a structure from the Materials Project or the Crystallography Open Database and relaxing it with the learned potential PET-OMat"}, "ground_state": {"method": "r²SCAN+U", "program": "dft", "energy_above_hull_meV_per_atom": 0, "magnetic_order": "ferromagnetic", "kind_of_order_is_decided_in_this_method": false}, "notes_on_the_results": {"notes": ["The remaining notes are on the crystal's structure and ground state.", "The magnetic order is undecided, since the lowest states are too close to rank with confidence.", "The gap depends on the order: in r²SCAN+U and on the same k-points, another state, with opposed spins and no net moment, has a gap that is 0.14 eV wider.", "The electrons with a U may settle in several states, and this is the lowest that a search found in this cell."]}, "run_times": {"this_property": ["r²SCAN+U single point with electric field gradients (9 atoms, 384 k-points, spin-polarised): 35 s on 4 vCPUs (Intel Xeon)."]}}